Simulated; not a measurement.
{"formula": "Rh3BSb", "space_group": "P-1", "property": "relaxed structure and formation energy", "method": {"name": "r²SCAN", "program": "dft", "known_error": "On compounds other than oxides and halides in our tests, it missed measured formation enthalpies by 0.06 eV per atom and volumes by 1.6% on average. Its competing phases and elements may have used any of our builds. Put on one zero, their energies agreed within 0.13 meV per atom in nine of ten, but about one magnetic run in fifty ended in another state."}, "notes": ["A learned potential took the relaxation's first steps, and DFT finished it. No distortion of lower symmetry was looked for, except any that an order of spins or orbitals brings, so the crystal may be unstable against one.", "The values with spin–orbit coupling rest on a further run, with no atom moved. All the others leave it out.", "The hull is built from a list of measured and predicted phases of these elements, in the same method. Most of those were relaxed by a learned potential and then loosely by DFT, which in a few left the potential's cell as it was.", "In our tests the cohesive energies of 22 transition metals missed by 0.4 eV per atom on average, and a compound carries its elements' errors in proportion.", "The states at the Fermi level are averaged over about 0.1 eV.", "A label such as Rh1 counts that element's sites, in the structure's order.", "Our list of phases has no other structure of this formula, so none was compared."], "values": {"formation_energy_eV_per_atom": -0.408, "energy_above_hull_meV_per_atom": 4, "cohesive_energy_eV_per_atom": 5.42, "band_gap_eV": 0.0, "states_at_fermi_level_per_eV_per_atom": 0.32, "unenhanced_sommerfeld_coefficient_mJ_per_K2_per_mol_of_atoms": 0.75, "density_g_per_cm3": 10.46, "volume_Å3_per_atom": 14.01, "magnetic_order": "none", "formation_energy_with_spin_orbit_eV_per_atom": -0.402, "band_gap_with_spin_orbit_eV": 0.0, "states_at_fermi_level_with_spin_orbit_per_eV_per_atom": 0.32, "dimensions_of_bonding": 3, "is_polar": false, "nearest_neighbours_Å": {"B–B": 1.81, "Rh–B": 2.08, "Rh–Sb": 2.55}, "neighbours": {"Rh1": "3 B (1 at 2.09 and 2 at 2.23 Å), 2 Sb at 2.66 and 2.70 Å and 8 Rh at 2.78 to 3.01 Å", "Rh2": "5 Sb at 2.55 to 2.88 Å, 6 Rh at 2.92 to 3.01 Å and 1 B at 2.99 Å", "Rh3": "3 B (1 at 2.08, 1 at 2.17 and 1 at 2.22 Å), 2 Sb at 2.68 and 2.72 Å and 8 Rh at 2.78 to 2.92 Å", "B": "1 B at 1.81 Å and 6 Rh at 2.08 to 2.23 Å", "Sb": "9 Rh at 2.55 to 2.88 Å"}, "shortest_distances_of_other_pairs_Å": {"Sb–Sb": 3.49}, "lowest_mixture_of_other_formulas": [{"formula": "Rh3B2", "space_group": "P6_3/mmc", "share_of_atoms": 0.5, "formation_energy_eV_per_atom": -0.376, "structure_is_from": "our own calculations"}, {"formula": "Rh3Sb2", "space_group": "Cmcm", "share_of_atoms": 0.5, "formation_energy_eV_per_atom": -0.449, "structure_is_from": "our own calculations"}], "energy_above_that_mixture_meV_per_atom": 4}, "structure": {"cell": {"a": 3.916, "b": 4.027, "c": 9.15, "alpha": 102.32, "beta": 95.94, "gamma": 90.45}, "sites": [["Rh", "2i", 0.1592, 0.4504, 0.1403], ["Rh", "2i", 0.2224, 0.0789, 0.3883], ["Rh", "2i", 0.3388, 0.0429, 0.8555], ["B", "2i", 0.1515, 0.8883, 0.0523], ["Sb", "2i", 0.2839, 0.4509, 0.6535]], "relaxed_in": "r²SCAN", "before_relaxation": {"source": "a calculated one from the Alexandria database", "space_group": "P-1", "cell": {"a": 3.953, "b": 4.058, "c": 9.197, "alpha": 102.04, "beta": 96.01, "gamma": 90.5}, "sites": [["Rh", "2i", 0.1596, 0.4496, 0.1405], ["Rh", "2i", 0.2215, 0.076, 0.3882], ["Rh", "2i", 0.339, 0.0446, 0.8555], ["B", "2i", 0.1505, 0.8893, 0.0523], ["Sb", "2i", 0.2837, 0.4545, 0.6528]]}}, "notes_on_the_results": {"notes": ["The formation energy is relative to fcc Rh, α-rhombohedral B and rhombohedral Sb.", "The relaxed crystal is itself among the listed phases, one from Alexandria.", "No lower state came from starting with parallel spins."]}, "run_times": {"relaxation_and_ground_state": ["The learned potential PET-MAD, first guess at the structure, which DFT may not use (10 atoms): 11 s on 4 vCPUs (Intel Xeon).", "r²SCAN single point, 5 runs (10 atoms): from 17 s (60 k-points, spin-polarised) to 33 s (252 k-points, spin-polarised, light settings) on 4 vCPUs, summing to 1.8 min.", "r²SCAN relaxation (10 atoms, 270 k-points, 6 steps): 4 s on one H100 GPU.", "r²SCAN single point with band energies (10 atoms, 360 k-points, bands at 790 k-points): 3 s on one H100 GPU.", "r²SCAN single point with density of states (10 atoms, 144 k-points, 1,152-point k-mesh for the density of states): 22 s on 4 vCPUs (AMD EPYC 9R45).", "r²SCAN+SOC single point with density of states (10 atoms, 144 k-points, 1,152-point k-mesh for the density of states): 4 s on one H100 GPU.", "Together these used 9.5 vCPU-minutes and 12 s of an H100."]}}